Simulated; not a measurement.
{"formula": "ThC2", "space_group": "C2/c", "property": "a structure, formation energy and energy above competing phases from up to four learned potentials", "method": {"name": "a look by learned potentials, starting from the crystal as relaxed in r²SCAN", "program": "UPET 0.3.1; MACE 0.3.16; ASE 3.30", "run_in": "the learned potential PET-MAD", "as_run": ["Learned potentials relaxed the crystal again, with its symmetry kept, so the structure and all values here come from their relaxations and not from DFT's. They give no moments and no gap. This is PET-MAD's structure."], "in_general": "Up to four learned potentials, and not DFT, relax the crystal, its elements and its likeliest competing phases: PET-MAD 1.6 and PET-OMATPES, which learned r²SCAN, and PET-OMat and MACE-MPA-0, which learned PBE. The first that suits it gives the values. None has dispersion or tells magnetic orders apart. For nine in ten dense, nonmagnetic crystals, volume was within 1% of r²SCAN's, and energy above competing phases within 25 meV per atom. ASE relaxes each structure, and our own scripts compare their energies. A gas is taken as a solid, with a fixed correction to r²SCAN's gas in the potentials that learned that functional."}, "notes": ["potential | learned from | space group | volume (Å³ per atom) | formation energy (eV per atom) | height above the lowest mixture (meV per atom) | height above the formula's lowest other listed structure (meV per atom)", "Fixed settings of the potentials' relaxations of a crystal and its competing phases, unless a run says otherwise: BFGS moves the atoms and the cell together, in steps of up to 0.15 Å, until the forces are under 0.003 eV/Å or ten energies in a row lie within 0.04 meV per atom. It stops after 300 steps, or fewer in a cell of over 20 atoms, and has then settled only if its energy moved by under 2 meV per atom in the last fifth of those steps."], "values": {"volume_in_a_learned_potential_at_its_own_relaxed_structure_in_Å³_per_atom": 15.24, "formation_energy_in_a_learned_potential_at_its_own_relaxed_structures_in_eV_per_atom": -0.403, "energy_above_competing_phases_in_a_learned_potential_at_its_own_relaxed_structures_in_meV_per_atom": -13}, "structure": {"cell": {"a": 6.732, "b": 4.255, "c": 6.749, "beta": 103.49}, "sites": [["Th", "4e", 0, 0.2109, 0.25], ["C", "8f", 0.1992, 0.3673, 0.947]], "relaxed_in": "r²SCAN", "starting_structure": "a calculated one from the Materials Project"}, "notes_on_the_results": {"notes": ["Learned potentials relaxed the crystal again, with its symmetry kept, so the structure and all values here come from their relaxations and not from DFT's. They give no moments and no gap. This is PET-MAD's structure.", "Relaxed ThC₂: space group C2/c, 6 atoms in the primitive cell, 15.24 Å³ per atom, 9.30 g/cm³", "{\"group\": \"C2/c\", \"cell\": {\"a\": 6.677, \"b\": 4.164, \"c\": 6.749, \"beta\": 102.94}, \"sites\": [[\"Th\", \"4e\", 0, 0.1959, 0.25], [\"C\", \"8f\", 0.1992, 0.3676, 0.9442]]}", "Neighbours: Th has 10 C at 2.45 to 2.88 Å and 6 Th (2 at 3.75 and 4 at 3.93 Å). C has 1 C at 1.33 Å and 5 Th at 2.45 to 2.88 Å.", "PET-MAD | r²SCAN | C2/c | 15.24 | −0.403 | −13 | 1", "PET-OMATPES | r²SCAN | C2/c | 15.57 | −0.386 | −63 | −25", "PET-OMat | PBE | C2/c | 15.65 | −0.254 | −30 | −17", "MACE-MPA-0 | PBE | C2/c | 15.81 | −0.226 | −31 | −2", "Each potential's energies are on its own scale. It relaxed the elements too, and the listed phases that were likeliest to compete: one compound of another formula and one other structure of this formula. In PET-MAD the energy above these competing phases is −13 meV per atom, which is the height above the mixture. The crystal lies within 5 meV per atom of the lowest other listed structure in that potential, which counts as a tie.", "In each potential, the lowest mixture is 83% Th₂C₃ (from the Materials Project, space group I-43d) and 17% elemental C (space group P6_3/mmc), by atoms. In each potential, the formula's lowest other listed structure is ThC₂ (structure by analogy, space group I4/mmm).", "The two that learned r²SCAN differ by over 40 meV per atom in a height, although their atoms are arranged alike, so at least one of them is far off here.", "Relaxing the crystal took 18 steps in PET-MAD, 18 steps in PET-OMATPES (from PET-MAD's result), 23 steps in PET-OMat and 14 steps in MACE-MPA-0."]}, "run_times": {"this_calculation": ["The learned potentials MACE-MPA-0, PET-MAD, PET-OMat and PET-OMATPES, relaxation in each, 7 runs: from 17 s to 35 s (both of those: 6 atoms) on 4 vCPUs, summing to 3.0 min."]}}